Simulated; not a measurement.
{"formula": "TiGeSi", "space_group": "C2/c", "property": "a calculation that gave no result", "of": {"calculation": "a core-hole calculation", "settings": {"element": "Ti", "functional": "hse06"}}, "method": {"name": "a core-hole calculation in HSE06, for the crystal as relaxed in r²SCAN", "program": "dft"}, "structure": {"cell": {"a": 4.901, "b": 8.438, "c": 4.963, "beta": 119.43}, "sites": [["Ti", "4e", 0, 0.1237, 0.25], ["Ge", "4e", 0, 0.7927, 0.25], ["Si", "4e", 0, 0.4634, 0.25]], "relaxed_in": "r²SCAN", "starting_structure": "an ordered model of a disordered alloy, made by putting other elements into a structure from the Materials Project or the Crystallography Open Database and relaxing it with the learned potential PET-OMat"}, "ground_state": {"method": "r²SCAN", "program": "dft", "energy_above_hull_meV_per_atom": 96, "magnetic_order": "none"}, "notes_on_the_results": {"notes": ["The DFT code gave no binding energy, since with the hole the supercell's moments or occupations changed by more than it allows for a hole.", "The remaining notes are on the crystal's structure and ground state.", "Another structure of this formula, one from Alexandria in space group Cmcm, lies 40 meV per atom below the crystal."]}, "run_times": {"this_calculation": ["HSE06 single point (6 atoms, 240 k-points): 5.9 min on 16 vCPUs (AMD EPYC).", "HSE06 ΔSCF core-level binding energy from a ground state and a spin-polarised core-hole run, with its final state rejected (30 atoms, 48 k-points): 16 min on 32 vCPUs (AMD EPYC).", "Together these used 10 vCPU-hours."]}}